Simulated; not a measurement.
{"property": "migration barrier of a dopant or an impurity", "host": "ZrO2", "host_structure": "tetragonal", "guest": "Zn", "defect": "interstitial Zn", "charge": 2, "unpaired_electrons": 0, "choice_of_charge": "A rough first look in r²SCAN tried the charges +2 and 0. This one was taken as the lowest of those over part of the gap. It needn't be the stable one at a given Fermi level.", "definition": "The highest point of the lowest path that was found on which the guest can travel without end in at least one direction, counted from the defect's lowest form (a form is a relaxed local minimum), at a fixed charge and spin. As for diffusion in equilibrium, the path needn't pass through that form, though a guest that starts there has to get out of it first. The guest may take a host atom's site while that atom stays beside it (within 3.3 Å for the lowest form, unless the path has a lower one, and about 4.7 Å on the way, or 0.3 Å more in the larger cell). It leaves out the energy to form the defect, and any trapping at others.", "method": "Plane-wave PAW DFT in our DFT code, on the host's r²SCAN lattice, with the supercell fixed and all atoms free. Forms were relaxed from many starts and joined by climbing-image elastic bands, in r²SCAN at 420 eV, in 96 sites with one mean-value k-point. The search then went on from its low forms and hops in 216 sites with the Γ point. In all it took 53 relaxations and 31 bands in r²SCAN. r²SCAN's barrier is from single points on the deciding structures, at 520 eV with one mean-value k-point. HSE06's adds to each of those the change from r²SCAN to HSE06 in the 216-site cell, where both relaxed the forms and the bands. That change is first tried in 96 sites, but this defect distorts too much of so small a cell. HSE06 had no search of its own. The barrier has no spin polarisation. Single points at 420 eV, with the searches' k-points, then tested the lowest form and the highest saddle against r²SCAN's triplet and, if that lay under 2.5 eV above, against a start with opposite spins. Warnings about magnetism can come from those. A charged cell has a uniform background, and no correction, which would nearly cancel in a barrier. There is no zero-point, thermal, spin–orbit or added dispersion term.", "known_errors": "Against measured barriers of interstitials, r²SCAN missed 13 in covalent semiconductors, mostly silicon, by 0.11 eV on average (at worst 0.75 too low); 5 of H, Li and He in TiO₂, SnO₂ and In₂O₃ by 0.42 eV on average (at worst 1.15 too low); and 10 loosely measured ones, most in nitrides, by 0.43 eV on average (at worst 1.15 too low). HSE06 did about as well. None was of a halogen or in HfO₂, ZrO₂ or Al₂O₃, and a measured barrier can include trapping or be along a harder direction. The search can miss a lower form or path. A second one, with other random starts and twice the effort, moved 3 of 97 barriers by over 0.1 eV. VASP, on the same structures, came within 0.02 eV of 18 r²SCAN barriers of closed-shell defects in hosts with a gap, on average, and 0.11 at worst.", "doubts": ["Some of these results are doubtful; see the notes after them."], "migration_barrier_eV": {"r2SCAN": 2.56, "HSE06": 2.44}, "r2SCAN_barrier_is_for_travel": "in all three dimensions", "directions": {"about": "These are r²SCAN's as relaxed, and those by extent count from form A. Directions and planes are in the conventional cell, and stand for their equivalents, which together may span more dimensions than one path does. All but the lowest had a lighter search, and so are upper bounds.", "r2SCAN_barriers_by_extent_of_travel_eV": {"in all three dimensions": 2.55}}, "path": {"about": "Structures and energies here are r²SCAN's as relaxed, before the final single points, and energies count from form A. A letter stands for all of a form's copies by symmetry, and a hop may be taken either way. Up to five of the lowest forms are listed, with those on the path. Other atoms than those named may lie well off their sites.", "forms": {"A": {"r2SCAN_energy_eV": 0.0, "is": "Zn between the sites. Nearest to the guest are 4 O at 1.97 Å and 2 O at 2.41 Å."}, "B": {"r2SCAN_energy_eV": 2.39, "is": "Zn 0.9 Å from a site of Zr, with a displaced Zr atom 2.7 Å from it. Nearest to the guest are 4 O at 1.88 to 2.09 Å."}}, "hops": [{"hop": 1, "between": ["A", "A"], "largest_moves": "Zn by 3.6 Å", "r2SCAN_energies_along_it_eV": [0.0, 0.03, 0.21, 0.87, 2.18, 2.55, 2.02, 0.96, 0.27, 0.04, 0.0], "is_the_highest": true}], "a_sequence_of_hops_that_repeats": [1], "at_the_highest_saddle": "Nearest to the guest are 3 O at 1.77 to 1.97 Å and 1 O at 2.19 Å."}, "r2SCAN_as_relaxed_by_sites_in_the_supercell_eV": {"96": 2.2, "216": 2.55, "96, for the larger cell's form and saddle": 2.2}, "structures": {"about": "The cells are the host's r²SCAN ones. The atoms are those within 4.5 Å of the guest, in Å from it, as r²SCAN relaxed them. The saddle needn't lie beside the lowest form.", "space_group": "P4_2/nmc (137)", "conventional_cell_ang": [[3.601, 0.0, 0.0], [0.0, 3.601, 0.0], [0.0, 0.0, 5.227]], "supercell_ang": [[10.803, 0.0, 10.454], [0.0, 10.803, 10.454], [-10.803, 0.0, 10.454]], "lowest_form": ["Zn 0.00 0.00 0.00", "O 1.70 0.00 -0.98", "O -1.70 0.00 -0.98", "O 0.00 1.77 0.86", "O 0.00 -1.77 0.86", "O 1.78 0.00 1.62", "O -1.78 0.00 1.62", "O 0.00 -1.82 -1.74", "O 0.00 1.82 -1.74", "Zr 1.93 -1.95 -0.08", "Zr -1.93 -1.95 -0.07", "Zr 1.93 1.95 -0.07", "Zr -1.93 1.95 -0.08", "Zr 0.00 0.00 2.76", "Zr 0.00 0.00 -2.82", "O 0.00 -1.85 3.60", "O 0.00 1.85 3.60", "O -1.84 0.00 -3.71", "O 1.84 0.00 -3.71", "O 3.65 -1.81 0.99", "O -3.65 1.81 0.99", "O 3.65 1.82 0.99", "O -3.65 -1.81 0.99", "O -1.82 -3.67 -1.13", "O 1.82 3.67 -1.13", "O 1.82 -3.67 -1.13", "O -1.80 -3.55 1.50", "O 1.80 3.55 1.50", "O -1.83 3.67 -1.13", "O 1.80 -3.55 1.50", "O -1.80 3.55 1.50", "O 3.52 -1.80 -1.64", "O -3.52 -1.80 -1.64", "O 3.52 1.80 -1.64", "O -3.52 1.80 -1.64", "Zr 3.60 0.00 2.56", "Zr -3.60 0.00 2.56", "Zr 0.00 -3.63 2.55", "Zr 0.00 3.64 2.55"], "highest_saddle": ["Zn 0.00 0.00 0.00", "O 1.41 -0.43 0.98", "O -1.38 1.18 -0.29", "O 0.60 -0.41 -1.84", "O -0.91 -1.99 -0.12", "Zr -1.67 -0.63 -1.60", "Zr 0.98 1.54 1.87", "Zr 2.60 -0.48 -1.11", "Zr 0.81 -2.42 1.51", "O -1.05 1.40 2.41", "O 2.63 1.41 -0.06", "O -3.09 -0.54 0.29", "O 0.58 3.06 0.51", "O -1.34 0.97 -2.89", "O -0.95 -2.02 2.51", "O 2.51 -2.34 -0.10", "O 0.81 -0.08 3.34", "Zr -2.89 1.31 1.45", "O 0.53 2.82 -2.11", "Zr -1.21 3.17 -1.08", "O -1.27 -2.25 -2.80", "O 2.46 1.22 -2.70", "Zr -2.78 -2.19 1.55", "Zr 0.62 1.29 -3.71", "Zr 2.38 3.10 -1.19", "O -2.86 -0.39 3.00", "O 0.63 -4.11 0.41", "O 2.80 1.58 2.68", "O 2.47 -2.16 -2.71", "O -2.87 3.12 0.44", "O -3.43 -0.71 -2.43", "Zr -1.05 -0.42 4.13", "O 2.54 -2.30 2.59", "O 4.32 -0.51 0.38", "Zr -1.16 -4.06 -1.13", "Zr 0.68 -2.34 -3.74"]}, "notes_on_the_results": {"doubts": ["r²SCAN's barrier changed by +0.35 eV from the smaller supercell to the larger, so it may not be converged in the cell's size.", "With this defect the whole of the smaller supercell can distort from the tetragonal structure, and fall in r²SCAN by 0.3 eV. The barrier is for a host that doesn't, and since the search sets aside any path on which it does, a lower one is likelier than usual."]}, "warnings_in_any_run_including_those_set_aside": {"cutoff_below_recommended": "The cutoff of 420 eV is below the recommended 500 eV.", "neb_end_point": "The last end point is at least 0.483 eV higher than another geometry on the same side of the energy maximum, so the barrier from this end point is underestimated.", "lost_moment": "An atom or the cell lost its initial magnetic moment."}, "run_times": ["a first look at one charge, with several r²SCAN relaxations side by side, in our DFT code (97 atoms): 280 s on 16 vCPUs (AMD EPYC).", "a stretch of the search, which is many r²SCAN relaxations and elastic bands, in our DFT code, 2 runs (97 to 217 atoms): 2,730 to 3,032 s each on 16 vCPUs (AMD EPYC).", "r²SCAN single point, in our DFT code, 2 runs (97 atoms): 20 to 30 s each on 16 vCPUs (AMD EPYC).", "r²SCAN single point, at the higher cutoff and on the finer mesh, in our DFT code, 3 runs (217 atoms): 52 to 65 s each on 16 vCPUs (AMD EPYC).", "relaxations in r²SCAN and then in HSE06, in our DFT code (97 atoms): 93 s on 16 vCPUs (AMD EPYC).", "elastic bands in r²SCAN and then in HSE06, with their ends' relaxations, in our DFT code, 2 runs (97 atoms): 837 to 1,412 s each on 16 vCPUs (AMD EPYC).", "HSE06 single point, in our DFT code (97 atoms): 63 s on 16 vCPUs (AMD EPYC).", "r²SCAN single points that test a closed shell against spin-polarised states, in our DFT code, 3 runs (97 to 217 atoms): 58 to 139 s each on 16 vCPUs (AMD EPYC).", "relaxations in r²SCAN and then in HSE06, in the larger supercell, in our DFT code (217 atoms): 183 s on 16 vCPUs (Intel Xeon).", "elastic bands in r²SCAN and then in HSE06, with their ends' relaxations, in the larger supercell, in our DFT code, 2 runs (217 atoms): 1,759 to 2,354 s each on 16 vCPUs (Intel Xeon).", "HSE06 single point, in the larger supercell, in our DFT code (217 atoms): 334 s on 16 vCPUs (Intel Xeon)."]}